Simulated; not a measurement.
{"material": "Si₀.₈₁₂₅Ge₀.₁₈₇₅/Si₀.₆₂₅Ge₀.₃₇₅ on Si(001)", "family": "junctions of silicon, germanium and tin", "design": {"substrate": "Si", "face": "001", "first": "Si0.8125Ge0.1875", "second": "Si0.625Ge0.375"}, "junction": "Si₀.₈₁₂₅Ge₀.₁₈₇₅/Si₀.₆₂₅Ge₀.₃₇₅ on Si(001)", "substrate": "Si", "face": "001", "method": "VASP. Each layer is strained to the substrate's lattice and relaxed in r²SCAN+rVV10. Its band edges are HSE06's, plus the shift that spin–orbit coupling gives the valence edge in r²SCAN. A superlattice of the two, relaxed in r²SCAN, lines them up. An alloy's conduction edge is the centre of its lowest unfolded valley. Its valence edge comes from the centre of its cell's three top levels, split again by the standard three-band formula, with its parents' calculated splitting under this strain and the cell's own strength of spin–orbit coupling.", "check_against_measurements": {"summary": "Against 19 measured junctions on (001), the barrier for holes missed by 0.10 eV on average, which passed narrowly. Most were measured by only one laboratory each, 17 have pure silicon as one side, and only three differ in tin, by up to 10%. The four barriers for electrons all join silicon to alloys with at most 35% germanium, so those in germanium-rich or tin alloys are unchecked, as are junctions of germanium with its tin alloys, the (110) face and the gaps.", "properties": {"barrier for holes": {"bar": "met", "least_change_taken_as_resolved": "0.2 eV"}, "barrier for electrons": {"bar": "missed, with only four measured junctions against the six needed, though those were 0.05 eV off on average", "least_change_taken_as_resolved": "0.2 eV"}}}, "limits": "The atoms are at rest and the interfaces abrupt. Each layer is taken as coherent and uniform, whether or not it could be grown so. This method's gaps are mostly too small, by up to about 0.3 eV in cubic III–V compounds, 0.5 in cubic II–VI ones and 0.9 in ZnO, so it can close a narrow gap that is really open. Against the centre of the top levels in cells of 256 atoms, in r²SCAN without spin–orbit coupling, an alloy's valence edge was mostly within 0.04 eV, but up to 0.12 too low in alloys of very unlike anions, whose highest, partly localised level lay up to 0.18 above it. The small cell also mixes the valleys, so the conduction edge can lie 0.3 eV above the cell's lowest level, and is then uncertain by about 0.1.", "definition": "A barrier is the step in energy that a carrier meets in passing from the first layer into the second, as the mean of the superlattice's two interfaces. For electrons it is the second layer's conduction edge less the first's, and for holes the first layer's valence edge less the second's.", "barriers_eV": {"HSE06": {"electrons": 0.07, "holes": -0.178}, "HSE06 with spin–orbit coupling": {"electrons": 0.07, "holes": -0.194}}, "alignment_as_calculated": "of type II, with electrons in the first layer and holes in the second, whose edges lie 0.79 eV apart, though its smaller barrier is near enough to zero for the method's error to change the type", "first_layer": {"material": "Si0.8125Ge0.1875", "cell": "one special quasirandom structure of 32 atoms", "unstrained_a_by_Vegards_law_A": 5.473, "mean_strain_in_plane_percent": -0.75, "strain_along_growth_axis_percent": 0.39, "mean_tensile_stress_in_plane_GPa": -1.2, "mean_bond_lengths_A": {"Ge–Ge": 2.424, "Si–Ge": 2.381, "Si–Si": 2.349}, "band_gap_eV": {"HSE06": 1.014, "HSE06 with spin–orbit coupling": 0.98}, "HSE06_valleys_above_conduction_edge_eV": {"Δ": [0.0, 0.0, 0.09], "X": [0.09, 0.09, 0.2], "L": [0.93, 0.92, 0.92, 0.93], "Γ": [2.13]}, "splitting_of_top_two_valence_bands_from_its_parents_under_this_strain_eV": 0.043, "small_cells_own_highest_level_above_the_valence_edge_eV": -0.001, "structure_before_relaxing": {"cell_A": [[7.682, 0.0, 0.0], [0.0, 7.682, 0.0], [0.0, 0.0, 11.024]], "symbols": ["Si", "Si", "Si", "Si", "Si", "Si", "Ge", "Si", "Si", "Ge", "Si", "Si", "Si", "Si", "Si", "Si", "Si", "Ge", "Ge", "Si", "Si", "Si", "Si", "Ge", "Si", "Si", "Si", "Si", "Si", "Si", "Si", "Ge"], "positions_A": [[0.0, 0.0, 0.689], [1.92, 0.0, 2.067], [1.92, 1.92, 3.445], [0.0, 1.92, 4.823], [0.0, 0.0, 6.201], [1.92, 0.0, 7.579], [1.92, 1.92, 8.957], [0.0, 1.92, 10.335], [0.0, 3.841, 0.689], [1.92, 3.841, 2.067], [1.92, 5.762, 3.445], [0.0, 5.762, 4.823], [0.0, 3.841, 6.201], [1.92, 3.841, 7.579], [1.92, 5.762, 8.957], [0.0, 5.762, 10.335], [3.841, 0.0, 0.689], [5.762, 0.0, 2.067], [5.762, 1.92, 3.445], [3.841, 1.92, 4.823], [3.841, 0.0, 6.201], [5.762, 0.0, 7.579], [5.762, 1.92, 8.957], [3.841, 1.92, 10.335], [3.841, 3.841, 0.689], [5.762, 3.841, 2.067], [5.762, 5.762, 3.445], [3.841, 5.762, 4.823], [3.841, 3.841, 6.201], [5.762, 3.841, 7.579], [5.762, 5.762, 8.957], [3.841, 5.762, 10.335]]}, "structure_after_relaxing": {"cell_A": [[7.682, 0.0, 0.0], [0.0, 7.682, 0.0], [0.0, 0.0, 10.989]], "symbols": ["Si", "Si", "Si", "Si", "Si", "Si", "Ge", "Si", "Si", "Ge", "Si", "Si", "Si", "Si", "Si", "Si", "Si", "Ge", "Ge", "Si", "Si", "Si", "Si", "Ge", "Si", "Si", "Si", "Si", "Si", "Si", "Si", "Ge"], "positions_A": [[0.023, -0.006, 0.666], [1.912, -0.001, 2.071], [1.917, 1.897, 3.459], [0.024, 1.92, 4.837], [-0.003, -0.007, 6.176], [1.914, -0.027, 7.531], [1.896, 1.924, 8.904], [-0.024, 1.921, 10.311], [-0.022, 3.849, 0.667], [1.914, 3.841, 2.072], [1.917, 5.784, 3.458], [-0.003, 5.761, 4.811], [0.004, 3.847, 6.176], [1.914, 3.869, 7.531], [1.896, 5.758, 8.904], [0.003, 5.762, 10.286], [3.817, -0.007, 0.707], [5.768, -0.029, 2.054], [5.764, 1.945, 3.459], [3.817, 1.92, 4.838], [3.845, -0.008, 6.187], [5.769, -0.0, 7.546], [5.786, 1.917, 8.906], [3.867, 1.921, 10.315], [3.863, 3.85, 0.707], [5.769, 3.869, 2.056], [5.765, 5.739, 3.458], [3.844, 5.761, 4.812], [3.838, 3.848, 6.187], [5.769, 3.841, 7.546], [5.785, 5.765, 8.905], [3.837, 5.762, 10.286]]}}, "second_layer": {"material": "Si0.625Ge0.375", "cell": "one special quasirandom structure of 32 atoms", "unstrained_a_by_Vegards_law_A": 5.514, "mean_strain_in_plane_percent": -1.49, "strain_along_growth_axis_percent": 0.84, "mean_tensile_stress_in_plane_GPa": -2.4, "mean_bond_lengths_A": {"Ge–Ge": 2.42, "Si–Ge": 2.379, "Si–Si": 2.345}, "band_gap_eV": {"HSE06": 0.906, "HSE06 with spin–orbit coupling": 0.856}, "HSE06_valleys_above_conduction_edge_eV": {"Δ": [0.0, 0.0, 0.19], "X": [0.15, 0.13, 0.27], "L": [0.74, 0.75, 0.74, 0.75], "Γ": [2.08]}, "splitting_of_top_two_valence_bands_from_its_parents_under_this_strain_eV": 0.073, "small_cells_own_highest_level_above_the_valence_edge_eV": -0.003, "structure_before_relaxing": {"cell_A": [[7.682, 0.0, 0.0], [0.0, 7.682, 0.0], [0.0, 0.0, 11.184]], "symbols": ["Si", "Si", "Si", "Si", "Si", "Si", "Si", "Ge", "Si", "Si", "Si", "Si", "Si", "Si", "Ge", "Ge", "Ge", "Si", "Si", "Si", "Ge", "Si", "Ge", "Ge", "Ge", "Ge", "Ge", "Si", "Ge", "Ge", "Si", "Si"], "positions_A": [[0.0, 0.0, 0.699], [1.92, 0.0, 2.097], [1.92, 1.92, 3.495], [0.0, 1.92, 4.893], [0.0, 0.0, 6.291], [1.92, 0.0, 7.689], [1.92, 1.92, 9.087], [0.0, 1.92, 10.485], [0.0, 3.841, 0.699], [1.92, 3.841, 2.097], [1.92, 5.762, 3.495], [0.0, 5.762, 4.893], [0.0, 3.841, 6.291], [1.92, 3.841, 7.689], [1.92, 5.762, 9.087], [0.0, 5.762, 10.485], [3.841, 0.0, 0.699], [5.762, 0.0, 2.097], [5.762, 1.92, 3.495], [3.841, 1.92, 4.893], [3.841, 0.0, 6.291], [5.762, 0.0, 7.689], [5.762, 1.92, 9.087], [3.841, 1.92, 10.485], [3.841, 3.841, 0.699], [5.762, 3.841, 2.097], [5.762, 5.762, 3.495], [3.841, 5.762, 4.893], [3.841, 3.841, 6.291], [5.762, 3.841, 7.689], [5.762, 5.762, 9.087], [3.841, 5.762, 10.485]]}, "structure_after_relaxing": {"cell_A": [[7.682, 0.0, 0.0], [0.0, 7.682, 0.0], [0.0, 0.0, 11.121]], "symbols": ["Si", "Si", "Si", "Si", "Si", "Si", "Si", "Ge", "Si", "Si", "Si", "Si", "Si", "Si", "Ge", "Ge", "Ge", "Si", "Si", "Si", "Ge", "Si", "Ge", "Ge", "Ge", "Ge", "Ge", "Si", "Ge", "Ge", "Si", "Si"], "positions_A": [[0.009, 0.004, 0.747], [1.897, -0.006, 2.121], [1.91, 1.916, 3.475], [0.004, 1.912, 4.871], [0.007, -0.002, 6.251], [1.895, 0.022, 7.629], [1.903, 1.916, 8.988], [0.039, 1.915, 10.455], [0.029, 3.839, 0.722], [1.897, 3.848, 2.121], [1.906, 5.766, 3.481], [0.036, 5.767, 4.891], [0.026, 3.84, 6.225], [1.894, 3.817, 7.628], [1.93, 5.765, 9.01], [-0.017, 5.769, 10.461], [3.835, -0.021, 0.726], [5.787, 0.024, 2.102], [5.772, 1.896, 3.501], [3.838, 1.91, 4.82], [3.834, 0.003, 6.246], [5.786, -0.028, 7.626], [5.778, 1.896, 9.016], [3.804, 1.914, 10.397], [3.811, 3.865, 0.697], [5.786, 3.815, 2.1], [5.775, 5.787, 3.508], [3.806, 5.769, 4.841], [3.811, 3.836, 6.216], [5.786, 3.872, 7.624], [5.753, 5.787, 9.038], [3.857, 5.772, 10.404]]}}, "superlattice_before_relaxing": {"cell_A": [[7.682, 0.0, 0.0], [0.0, 7.682, 0.0], [0.0, 0.0, 33.165]], "symbols": ["Si", "Si", "Si", "Si", "Si", "Si", "Ge", "Si", "Si", "Ge", "Si", "Si", "Si", "Si", "Si", "Si", "Si", "Ge", "Ge", "Si", "Si", "Si", "Si", "Ge", "Si", "Si", "Si", "Si", "Si", "Si", "Si", "Ge", "Si", "Si", "Si", "Si", "Si", "Ge", "Si", "Si", "Si", "Ge", "Ge", "Si", "Si", "Si", "Si", "Si", "Si", "Si", "Si", "Si", "Si", "Si", "Si", "Ge", "Si", "Si", "Si", "Si", "Si", "Si", "Ge", "Ge", "Ge", "Si", "Si", "Si", "Ge", "Si", "Ge", "Ge", "Ge", "Ge", "Ge", "Si", "Ge", "Ge", "Si", "Si", "Si", "Si", "Si", "Si", "Si", "Si", "Si", "Si", "Ge", "Si", "Si", "Si", "Ge", "Ge", "Ge", "Si"], "positions_A": [[0.023, 7.676, 0.666], [1.912, 7.681, 2.071], [1.917, 1.897, 3.459], [0.024, 1.92, 4.837], [7.679, 7.675, 6.176], [1.914, 7.655, 7.531], [1.896, 1.924, 8.904], [7.658, 1.921, 10.311], [7.66, 3.849, 0.667], [1.914, 3.841, 2.072], [1.917, 5.784, 3.458], [7.679, 5.761, 4.811], [0.004, 3.847, 6.176], [1.914, 3.869, 7.531], [1.896, 5.758, 8.904], [0.003, 5.762, 10.286], [3.817, 7.675, 0.707], [5.768, 7.653, 2.054], [5.764, 1.945, 3.459], [3.817, 1.92, 4.838], [3.845, 7.674, 6.187], [5.769, 7.682, 7.546], [5.786, 1.917, 8.906], [3.867, 1.921, 10.315], [3.863, 3.85, 0.707], [5.769, 3.869, 2.056], [5.765, 5.739, 3.458], [3.844, 5.761, 4.812], [3.838, 3.848, 6.187], [5.769, 3.841, 7.546], [5.785, 5.765, 8.905], [3.837, 5.762, 10.286], [0.023, 7.676, 11.656], [1.912, 7.681, 13.061], [1.917, 1.897, 14.448], [0.024, 1.92, 15.826], [7.66, 3.849, 11.656], [1.914, 3.841, 13.061], [1.917, 5.784, 14.447], [7.679, 5.761, 15.8], [3.817, 7.675, 11.696], [5.768, 7.653, 13.043], [5.764, 1.945, 14.448], [3.817, 1.92, 15.827], [3.863, 3.85, 11.696], [5.769, 3.869, 13.045], [5.765, 5.739, 14.447], [3.844, 5.761, 15.801], [0.009, 0.004, 17.231], [1.897, 7.676, 18.604], [1.91, 1.916, 19.959], [0.004, 1.912, 21.355], [0.007, 7.68, 22.734], [1.895, 0.022, 24.113], [1.903, 1.916, 25.472], [0.039, 1.915, 26.939], [0.029, 3.839, 17.206], [1.897, 3.848, 18.605], [1.906, 5.766, 19.964], [0.036, 5.767, 21.375], [0.026, 3.84, 22.708], [1.894, 3.817, 24.112], [1.93, 5.765, 25.493], [7.665, 5.769, 26.944], [3.835, 7.661, 17.21], [5.787, 0.024, 18.585], [5.772, 1.896, 19.985], [3.838, 1.91, 21.304], [3.834, 0.003, 22.73], [5.786, 7.654, 24.109], [5.778, 1.896, 25.499], [3.804, 1.914, 26.88], [3.811, 3.865, 17.181], [5.786, 3.815, 18.584], [5.775, 5.787, 19.992], [3.806, 5.769, 21.325], [3.811, 3.836, 22.7], [5.786, 3.872, 24.108], [5.753, 5.787, 25.522], [3.857, 5.772, 26.888], [0.009, 0.004, 28.352], [1.897, 7.676, 29.725], [1.91, 1.916, 31.08], [0.004, 1.912, 32.476], [0.029, 3.839, 28.326], [1.897, 3.848, 29.726], [1.906, 5.766, 31.085], [0.036, 5.767, 32.496], [3.835, 7.661, 28.33], [5.787, 0.024, 29.706], [5.772, 1.896, 31.105], [3.838, 1.91, 32.425], [3.811, 3.865, 28.301], [5.786, 3.815, 29.705], [5.775, 5.787, 31.112], [3.806, 5.769, 32.446]]}, "superlattice_after_relaxing": {"cell_A": [[7.682, 0.0, 0.0], [0.0, 7.682, 0.0], [0.0, 0.0, 33.165]], "symbols": ["Si", "Si", "Si", "Si", "Si", "Si", "Ge", "Si", "Si", "Ge", "Si", "Si", "Si", "Si", "Si", "Si", "Si", "Ge", "Ge", "Si", "Si", "Si", "Si", "Ge", "Si", "Si", "Si", "Si", "Si", "Si", "Si", "Ge", "Si", "Si", "Si", "Si", "Si", "Ge", "Si", "Si", "Si", "Ge", "Ge", "Si", "Si", "Si", "Si", "Si", "Si", "Si", "Si", "Si", "Si", "Si", "Si", "Ge", "Si", "Si", "Si", "Si", "Si", "Si", "Ge", "Ge", "Ge", "Si", "Si", "Si", "Ge", "Si", "Ge", "Ge", "Ge", "Ge", "Ge", "Si", "Ge", "Ge", "Si", "Si", "Si", "Si", "Si", "Si", "Si", "Si", "Si", "Si", "Ge", "Si", "Si", "Si", "Ge", "Ge", "Ge", "Si"], "positions_A": [[0.042, 7.687, 0.681], [1.924, 7.688, 2.081], [1.926, 1.9, 3.466], [0.021, 1.92, 4.827], [7.677, 7.672, 6.165], [1.914, 7.653, 7.522], [1.897, 1.924, 8.898], [7.657, 1.921, 10.306], [7.668, 3.838, 0.673], [1.925, 3.835, 2.069], [1.925, 5.782, 3.452], [7.676, 5.76, 4.792], [0.002, 3.849, 6.165], [1.914, 3.87, 7.522], [1.897, 5.758, 8.898], [0.002, 5.761, 10.278], [3.799, 7.685, 0.67], [5.758, 7.66, 2.029], [5.758, 1.946, 3.448], [3.821, 1.92, 4.842], [3.848, 7.672, 6.183], [5.771, 7.68, 7.541], [5.787, 1.917, 8.9], [3.87, 1.921, 10.316], [3.855, 3.84, 0.662], [5.758, 3.862, 2.033], [5.759, 5.738, 3.432], [3.849, 5.76, 4.806], [3.841, 3.85, 6.183], [5.77, 3.842, 7.541], [5.786, 5.764, 8.899], [3.839, 5.761, 10.284], [0.019, 7.674, 11.645], [1.905, 7.678, 13.047], [1.907, 1.889, 14.434], [0.035, 1.915, 15.843], [7.658, 3.85, 11.65], [1.907, 3.843, 13.06], [1.907, 5.791, 14.445], [7.691, 5.765, 15.835], [3.821, 7.672, 11.699], [5.776, 7.649, 13.052], [5.775, 1.947, 14.456], [3.806, 1.914, 15.794], [3.866, 3.852, 11.703], [5.776, 3.872, 13.051], [5.776, 5.736, 14.467], [3.833, 5.766, 15.786], [0.003, 0.0, 17.204], [1.891, 7.681, 18.594], [1.903, 1.91, 19.964], [0.001, 1.911, 21.36], [0.005, 7.678, 22.737], [1.894, 0.022, 24.115], [1.901, 1.917, 25.476], [0.039, 1.914, 26.952], [0.042, 3.839, 17.185], [1.89, 3.841, 18.616], [1.904, 5.77, 19.958], [0.035, 5.768, 21.373], [0.027, 3.842, 22.709], [1.893, 3.818, 24.114], [1.929, 5.765, 25.499], [7.664, 5.771, 26.958], [3.839, 7.683, 17.206], [5.791, 0.022, 18.582], [5.778, 1.897, 19.978], [3.839, 1.91, 21.298], [3.835, 0.003, 22.729], [5.786, 7.653, 24.113], [5.779, 1.895, 25.505], [3.803, 1.914, 26.885], [3.794, 3.839, 17.185], [5.79, 3.814, 18.568], [5.775, 5.783, 19.986], [3.805, 5.769, 21.32], [3.809, 3.835, 22.699], [5.786, 3.874, 24.111], [5.753, 5.789, 25.529], [3.857, 5.774, 26.894], [0.012, 0.005, 28.372], [1.903, 7.675, 29.752], [1.919, 1.929, 31.093], [0.009, 1.918, 32.475], [0.025, 3.839, 28.343], [1.902, 3.85, 29.73], [1.913, 5.755, 31.104], [0.034, 5.765, 32.502], [3.83, 7.662, 28.339], [5.78, 0.027, 29.716], [5.762, 1.89, 31.126], [3.832, 1.918, 32.469], [3.814, 3.867, 28.306], [5.78, 3.815, 29.726], [5.769, 5.796, 31.128], [3.807, 5.765, 32.486]]}, "run_times": ["r²SCAN+rVV10 relaxation of a strained layer in VASP, 2 runs (32 atoms): 880 to 1,399 s each on 16 vCPUs (Intel Xeon).", "r²SCAN and HSE06 levels of a strained layer in VASP, 2 runs (32 atoms): 629 to 1,446 s each on 16 vCPUs (AMD EPYC).", "r²SCAN levels of a strained layer, without and with spin–orbit coupling, in VASP, 2 runs (32 atoms): 395 to 461 s each on 16 vCPUs (Intel Xeon).", "r²SCAN relaxation of the superlattice in VASP (96 atoms): 599 s on 60 vCPUs (Intel Xeon)."]}